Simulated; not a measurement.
{"formula": "Ba2Y0.25Tm0.75RuO6", "space_group": "Fm-3m", "property": "random alloy", "of": {"alloy": "Ba2Y1-xTmxRuO6", "x": 0.75}, "method": {"name": "r²SCAN on a special quasirandom cell of 120 atoms, at 0 K and without the entropy of mixing; the gap is HSE06's without spin–orbit coupling, from that cell's highest filled level to its lowest empty one", "program": "Our DFT code, and icet 4.0 for the arrangement", "known_error": "In our one test on a magnet of a 4d or 5d metal HSE06's gap was about 2 eV wider than the measured one, and in 44 magnetic insulators of 3d metals it missed by 0.7 eV on average."}, "notes": ["The gap is that of one small arrangement, whose outermost levels may lie on a few atoms, so it can differ in a larger cell.", "In our tests two codes' mixing energies differed by up to 1.3 meV per atom, which here would be 0.07 eV in the interaction parameter.", "Holding 4f in the core leaves false steps in volume: in our tests on insulators it was about 2% too large with Pr or Nd and 1 to 2% too small with Dy to Tm, against about 0.5% too large with La, Y or Lu. So the end members' difference in size, and the mixing energy that comes from it, can be far off where that difference is small.", "All these orders and moments are of the electrons outside the 4f shells of Tm, which are held in the core. Real 4f moments add to or oppose them, and can outweigh them.", "Without a U, r²SCAN's gap in a compound with moments on an open d shell can be several times too narrow, or missing.", "r²SCAN can choose the wrong magnetic order for an end member, or give one to a crystal that really has none.", "Spin–orbit coupling is left out, though it is strong on Ru, and can change or remove the moments, and with them the order and any gap.", "The cell holds only 3 Y atoms, so it is a rough stand-in for a random alloy.", "The distances are means over each shared site's 6 nearest atoms.", "Tm is calculated as trivalent, with its 4f electrons held in the core, so their moment and levels are left out. Its PAW file is pslibrary's, regenerated with an added f projector that was set by agreement with VASP."], "values": {"band_gap_eV": 2.17, "mixing_energy_meV_per_atom": 0.2, "interaction_parameter_eV_per_shared_site": 0.01, "formation_energy_eV_per_atom": -2.788, "net_spin_moment_without_4f_moments_μB_per_atom": 0.0, "mean_sizes_of_spin_moments_in_atomic_spheres_without_4f_moments_μB": {"Ru": 1.56, "O": 0.11}, "density_g_per_cm3": 7.2, "volume_Å3_per_atom": 14.31, "volume_above_vegards_law_percent": -0.1, "mean_nearest_neighbour_distances_Å": {"Y–O": 2.21, "Tm–O": 2.19}}, "structure": {"cell": {"a": 8.303}, "sites": [["Ba", "8c", 0.25, 0.25, 0.25], [{"Y": 0.25, "Tm": 0.75}, "4a", 0, 0, 0], ["Ru", "4b", 0.5, 0.5, 0.5], ["O", "24e", 0.2642, 0, 0]], "relaxed_in": "r²SCAN", "starting_structure": "one between the relaxed Ba2YRuO6 and Ba2TmRuO6, both begun in the structure of Ba2YRuO6, which is a measured one from the Crystallography Open Database"}, "ground_state": {"method": "r²SCAN", "program": "our DFT code", "energy_above_hull_meV_per_atom": 0}, "notes_on_the_results": {"notes": ["The cell's spins were started in the antiferromagnetic order that was found for Ba2TmRuO6. No other start was tried, so a lower state may exist, and a real alloy's spins may be disordered. The mixing energy is taken from each end member's own lowest state, which for Ba2YRuO6 is antiferromagnetic.", "The structure is the supercell's average, in Ba2YRuO6's symmetry, and the atoms lie up to 0.02 Å from its sites. A learned potential took the relaxation's first steps, and DFT finished it.", "The formation energy is relative to bcc Ba, hcp Tm (taken without spin, though weak 5d moments would lower that metal by about 25 meV per atom in r²SCAN with 4f frozen), hcp Y (ferromagnetic in r²SCAN, unlike the real metal; the moments lower that metal by about 40 meV per Y atom), hcp Ru and O₂ molecules.", "Holding 4f in the core leaves false steps in formation energy from one lanthanide to the next. In our tests against measurement, and relative to La₂O₃, the sesquioxides in plain r²SCAN are bound too weakly by 0.4 eV for each Pr, 0.25 for Nd and 0.1 for Sm, and too strongly by up to 0.1 for Tb to Er and 0.2 for Tm. Gd's and Lu's, with 4f in the valence, are 0.15 and 0.2 too weak on that scale. The steps are smaller in alloys. A frozen 4f shell overstates the lanthanides' contraction. In our r²SCAN tests against measured cells, insulators' volumes were typically 2% too large with Pr or Nd and 1 to 2% too small with Dy to Tm, against 0.5% too large with Y, La or Lu. Tm's empty 4f level may really lie below the conduction band, and narrow the gap."]}, "run_times": {"this_property": ["Our DFT code, r²SCAN single point, 9 runs: from 7 s (10 atoms, 5×5×5 k-mesh, light settings) to 15 s (20 atoms, 64 k-points, spin-polarised, light settings) on 4 vCPUs (AMD EPYC), summing to 94 s.", "Our DFT code, r²SCAN single point (20 atoms, 150 k-points, spin-polarised): 12 s on 16 vCPUs (AMD EPYC).", "Our DFT code, r²SCAN relaxation (10 atoms, 5×5×5 k-mesh, spin-polarised, 5 steps): 13 s on 4 vCPUs (AMD EPYC).", "Our DFT code, r²SCAN single point with band energies, 2 runs (20 atoms, 150 k-points, spin-polarised): 13 s (bands at 12 k-points) and 24 s (bands at 68 k-points) on 16 vCPUs (AMD EPYC).", "The learned potential PET-OMat, first guess at the structure, which DFT may not use (10 atoms): 9 s on 4 vCPUs (Intel Xeon).", "Our DFT code, r²SCAN single point, 9 runs: from 5 s (10 atoms, 5×5×5 k-mesh, light settings) to 17 s (20 atoms, 64 k-points, spin-polarised, light settings) on 4 vCPUs (AMD EPYC), summing to 1.8 min.", "Our DFT code, r²SCAN single point, 2 runs (spin-polarised): 13 s (20 atoms, 150 k-points) and 8.7 min (120 atoms, 40 k-points) on 16 vCPUs (AMD EPYC).", "Our DFT code, r²SCAN relaxation (10 atoms, 5×5×5 k-mesh, spin-polarised, 5 steps): 15 s on 4 vCPUs (AMD EPYC).", "Our DFT code, r²SCAN relaxation (120 atoms, 12 k-points, spin-polarised, 4 steps): 5.3 min on 16 vCPUs (Intel Xeon).", "Our DFT code, r²SCAN single point with band energies, 5 runs (spin-polarised): from 12 s (20 atoms, 150 k-points, bands at 12 k-points) to 30 min (120 atoms, 40 k-points, bands at 94 k-points) on 16 vCPUs (AMD EPYC), summing to 70 min.", "The learned potential PET-OMat, relaxations of the shaken end members, with the choice of their supercell (120 atoms): 49 s on 4 vCPUs (AMD EPYC).", "icet and the learned potential PET-OMat, search for a special quasirandom structure, and its relaxation to start DFT from (120 atoms): 29 s on 4 vCPUs (AMD EPYC).", "Our DFT code, HSE06 single point with band energies (120 atoms, 4 k-points, bands at 2 k-points, spin-polarised): 72 min on 32 vCPUs (Intel Xeon).", "Together these used 61 vCPU-hours.", "Its runs, timed or not, include those on its pure end members."]}}